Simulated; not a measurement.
{"formula": "ZrPt3", "space_group": "Pm-3m", "property": "electron–phonon coupling and superconductivity", "method": {"name": "Harmonic phonons and their coupling to the electrons by linear response in r²SCAN, without spin–orbit coupling, and then the isotropic Eliashberg equations, with an assumed μ* of 0.13, the conventional value (arXiv:cond-mat/9604124), which we take at the phonons' root mean square energy", "program": "dft", "known_error": "In our tests on 39 superconductors it gave 0.3 to 5.5 times the measured transition temperature, and typically 1.3 times, on 20 its λ was typically 1.5 times the value inferred from experiment, and a few metals that hardly superconduct, or don't, got transitions of up to 12 K."}, "notes": ["The mesh of phonons stands for a supercell 12 Å wide. The electrons' smearing of 0.4 eV, with which the phonons were calculated, can hide a weak charge-density wave. For the sums over the Fermi surface, the phonons and their coupling were interpolated onto a much denser mesh.", "Spin–orbit coupling is left out, which may matter with Pt.", "A transition temperature of zero means that none was found down to 0.1 K.", "The remaining notes are on the crystal's structure and ground state.", "A real form can lie above another if it is made at high pressure or temperature. DFT can also misrank two forms, as r²SCAN puts rutile above anatase, and hcp Co above bcc."], "caution": "Some of these results are doubtful; see the notes after them.", "structure": {"cell": {"a": 4.022}, "sites": [["Zr", "1a", 0, 0, 0], ["Pt", "3c", 0, 0.5, 0.5]], "relaxed_in": "r²SCAN", "starting_structure": "a measured one from the Crystallography Open Database"}, "values": {"electron_phonon_coupling_lambda": 0.06, "lambda_by_the_element_that_moves": {"Zr": 0.02, "Pt": 0.04}, "three_lowest_branches_share_of_lambda_percent": 28, "most_strongly_coupled_share_of_the_zone_that_gives_half_of_lambda_percent": 4, "superconducting_temperature_K": 0.0, "superconducting_temperature_at_other_mu_star_K": {"0.10": 0, "0.16": 0}, "superconducting_temperature_anisotropic_K": 0.0, "sommerfeld_coefficient_with_phonon_enhancement_mJ_per_K2_per_mol_of_formula_units": 1.2, "states_of_both_spins_at_fermi_level_per_eV_per_atom": 0.12, "plasma_energy_eV": 2.3, "root_mean_square_fermi_speed_1e6_m_per_s": 0.53, "coupling_weighted_logarithmic_mean_phonon_energy_meV": 14, "coupling_weighted_root_mean_square_phonon_energy_meV": 17, "lambda_times_mean_square_phonon_energy_meV2": 18, "phonon_energy_below_which_half_of_lambda_lies_meV": 17, "highest_phonon_energy_meV": 27}, "ground_state": {"method": "r²SCAN", "program": "dft", "energy_above_hull_meV_per_atom": 14, "magnetic_order": "none"}, "notes_on_the_results": {"notes": ["With an eighth of the points on the mesh for the Fermi surface, λ comes out within 1%. The full mesh's density of states is within 3% of the converged one. The phonons' own mesh wasn't refined. The phonons were calculated directly at none of the wavevectors that would double the primitive cell, so an instability there could be missed.", "The remaining notes are on the crystal's structure and ground state.", "The crystal lies 14 meV per atom above another structure of this formula, one from the Materials Project in space group P6_3/mmc."]}, "run_times": {"this_property": ["r²SCAN single point (4 atoms, 128 k-points): 2 s on 4 vCPUs (AMD EPYC).", "r²SCAN relaxation, 2 runs (4 atoms): 5 s (9×9×9 k-mesh, 3 steps) and 7 s (3,456 k-points, 2 steps) on 4 vCPUs (AMD EPYC).", "r²SCAN DFPT electron–phonon coupling with its ground state, Boltzmann resistivity and Eliashberg equations (4 atoms, 9×9×9 k-mesh, 3×3×3 q-mesh, 24×24×24 fine k- and q-mesh): 6.2 min on 16 vCPUs (Intel Xeon).", "Together these used 1.7 vCPU-hours."]}}